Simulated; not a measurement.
{"formula": "CdSiAsP", "space_group": "Cc", "property": "point defect", "of": {"defect": "Tb on Cd's site"}, "method": {"name": "HSE06 supercell at one k-point, with the atoms held where r²SCAN left them after a search in PBEsol, and corrected for its size, with the 4f electrons of Tb held in the core, as many as Tb³⁺ has", "program": "VASP 6.6.1, with our DFT code for the band gap and the permittivities, and pydefect 0.10.1 for the correction", "known_error": "This sort of defect wasn't checked systematically, but donors' levels deeper than 0.1 eV were 0.3 eV from measured ones on average, and anion vacancies' 0.5 eV; any level at which the 4f shell of Tb gains or loses an electron is missing, and so is any charge that needs one."}, "notes": ["Charges from +1 to −3 were calculated, in a supercell of 48 atoms whose images lie 10.6 Å apart. There, at one mean-value k-point, away from Γ, VASP relaxed 24 defect structures with PBEsol, and then, with r²SCAN, the best at each charge that the defect held. A relaxation stops, often at its first step in the second functional, once it is predicted to gain under 4 meV more in the first or 8 meV in the second, and that gain is counted. One that runs out of steps may have up to 50 meV left. The size correction (after Kumagai and Oba) uses a static permittivity of 12.5 to 13.2 by axis.", "The 4f electrons of Tb are held in the core, so any band edge, level or trapping that they would bring is left out.", "Only the nearest neighbours are listed, so longer bonds may be left out.", "The remaining notes are on the crystal's structure and ground state.", "The gap in r²SCAN is typically 20 to 30% too narrow, by our tests."], "values": {"host_band_gap_eV": 1.82, "stable_charges": [1, 0], "transition_levels": [{"charges": "+1/0", "above_valence_band_eV": 1.73, "below_conduction_band_eV": 0.09}]}, "structure": {"cell": {"a": 8.217, "b": 8.213, "c": 6.694, "beta": 127.05}, "sites": [["Cd", "4a", 0, 0.1332, 0], ["Si", "4a", 0.0128, 0.38, 0.5], ["As", "4a", 0.1545, 0.1443, 0.7493], ["P", "4a", 0.1121, 0.3991, 0.251]], "relaxed_in": "r²SCAN", "starting_structure": "a calculated one from the Open Quantum Materials Database"}, "ground_state": {"method": "r²SCAN", "program": "our DFT code", "energy_above_hull_meV_per_atom": 3, "magnetic_order": "none"}, "notes_on_the_results": {"notes": ["VASP then ran HSE06 on three of the defect's structures and on the perfect cell, with the atoms held. Those are the states that were stable in r²SCAN or might become so, and the hybrid hasn't tested any other charge. The valence-band top is the perfect cell's highest level, moved by r²SCAN's step from its k-point to the true top, and the gap of 1.8 eV is HSE06's by our DFT code.", "As the Fermi level rises through the gap, the defect's charge goes from +1 to 0. (+1/0) lies 1.73 eV above the valence-band top and 0.09 eV below the conduction-band bottom. No negative state was found to be stable in the gap (though the crossing (0/−1) lies only 0.14 eV inside the conduction band).", "Counting from the valence-band top, the study from r²SCAN's energies, in the same gap, has (+1/0) at 1.70 eV.", "At a charge of +1, it has 2 P at 2.65 to 2.69 Å and 2 As at 2.71 to 2.98 Å, where Cd had 2 P at 2.57 Å and 2 As at 2.65 Å, and lies 0.6 Å off the site. At a charge of 0, with one unpaired electron and 56% of the atoms' spin on one Tb, it has 2 P at 2.68 Å and 2 As at 2.75 to 2.83 Å, where Cd had 2 P at 2.57 Å and 2 As at 2.65 Å, and lies 0.5 Å off the site."]}, "run_times": {"this_property": ["Our DFT code, r²SCAN single point (8 atoms, 60 k-points): 10 s on 4 vCPUs (AMD EPYC).", "Our DFT code, HSE06 single point with band energies (8 atoms, 80 k-points, bands at 4 k-points): 86 s on 16 vCPUs (AMD EPYC).", "Our DFT code, r²SCAN single point with band energies (8 atoms, 5×5×5 k-mesh, bands at 4 k-points): 13 s on 4 vCPUs (AMD EPYC).", "Our DFT code, r²SCAN DFPT Γ-point phonons, permittivity and Born charges with their ground state (8 atoms, 128 k-points, further k-points of its own for the field's response): 90 s on 16 vCPUs (AMD EPYC).", "pydefect, finite-size charge corrections, 28 runs: 2 to 3 s each on 4 vCPUs (AMD EPYC), summing to 61 s.", "Its runs, timed or not, include those on the perfect crystal, and the semilocal search for the defect's structures."]}}